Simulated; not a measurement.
{"formula": "NaInF4", "space_group": "P3_1", "property": "elastic stiffness", "method": {"name": "r²SCAN, from the stresses under strains of about 1% with the atoms relaxed, at 0 K", "program": "dft", "known_error": "In our tests of r²SCAN on semiconductors and insulators without moments, the bulk modulus was typically 6% from the measured one (167 crystals), and the shear modulus 4%, mostly too high (57)."}, "notes": ["The constants are the independent ones, in Voigt's notation, with x along a and y in the plane of a and b.", "The first three moduli are a polycrystal's, as Hill's means of Reuss's and Voigt's bounds, and they give the sound speeds and the Debye temperature. The hydrostatic bulk modulus is a single crystal's, in the limit of zero pressure. The minimum conductivity is Cahill's estimate of what vibrations alone would carry in the same solid fully disordered, at high temperature, and isn't the crystal's.", "An elastically stable crystal can still have unstable vibrations.", "The remaining notes are on the crystal's structure and ground state.", "The gap of a halide in r²SCAN is typically 25 to 35% too narrow, by our tests."], "values": {"bulk_modulus_GPa": 57.0, "shear_modulus_GPa": 29.4, "young_modulus_GPa": 75.2, "poisson_ratio": 0.28, "elastically_stable": true, "elastic_constants_GPa": {"C11": 95.8, "C12": 35.4, "C13": 40.7, "C33": 87.7, "C44": 31.7, "C14": -1.2, "C15": -1.7}, "density_g_per_cm3": 4.54, "hydrostatic_bulk_modulus_GPa": 57.0, "bulk_modulus_bounds_GPa": [57.0, 57.0], "shear_modulus_bounds_GPa": [29.2, 29.6], "universal_anisotropy_index": 0.07, "bulk_over_shear_modulus": 1.94, "young_moduli_along_x_y_z_GPa": [73.2, 73.2, 62.4], "linear_compressibilities_along_x_y_z_per_TPa": [5.74, 5.74, 6.08], "longitudinal_sound_speed_km_per_s": 4.6, "transverse_sound_speed_km_per_s": 2.54, "mean_sound_speed_km_per_s": 2.83, "debye_temperature_K": 358, "minimum_lattice_thermal_conductivity_W_per_m_K": 0.97}, "structure": {"cell": {"a": 7.603, "c": 9.371}, "sites": [["Na", "3a", 0.0058, 0.1721, 0], ["Na", "3a", 0.1644, 0.5001, 0.6971], ["In", "3a", 0.0329, 0.6914, 0.0235], ["In", "3a", 0.5017, 0.1518, 0.0297], ["F", "3a", 0.0087, 0.2315, 0.2464], ["F", "3a", 0.1511, 0.4717, 0.451], ["F", "3a", 0.1688, 0.5305, 0.9433], ["F", "3a", 0.1783, 0.0392, 0.4139], ["F", "3a", 0.3353, 0.2553, 0.1465], ["F", "3a", 0.3657, 0.3598, 0.5958], ["F", "3a", 0.5211, 0.3941, 0.9068], ["F", "3a", 0.5774, 0.1923, 0.7183]], "relaxed_in": "r²SCAN", "starting_structure": "a calculated one from the Materials Cloud three-dimensional crystals database, as copied in the data set Massive Atomic Diversity"}, "ground_state": {"method": "r²SCAN", "program": "dft", "energy_above_hull_meV_per_atom": 0, "magnetic_order": "none"}, "run_times": {"this_property": ["r²SCAN relaxation in a fixed cell for the elastic constants, 5 runs (36 atoms, 48 k-points): from 7 s (1 step) to 76 s (5 steps) on 16 vCPUs (AMD EPYC), summing to 4.6 min."]}}